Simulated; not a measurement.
{"material": "P-6m2 NbN(10-10) on Cmcm YGe₃(001)", "family": "joints between two conductors", "design": {"substrate": "YGe3", "film": "NbN P-6m2", "fit": 1}, "method": "One abrupt interface between two stoichiometric slabs in vacuum, at 0 K, with the film strained to the substrate. Indices are on the axes of each space group's standard setting. Each crystal was relaxed beforehand in r²SCAN+rVV10 in VASP. The learned potential PET-MAD ranked its faces and endings, and with D3 chose the arrangement, and but for magnetic metals and some other magnets set the film's thinning and inner displacements and each slab's far face, which DFT holds as they are. r²SCAN+rVV10 in our DFT code (PAW, 480 eV, dipole correction) relaxed up to 6 Å on each side of the interface, and the same atoms of each slab alone, for up to three pairs of endings. The values are those of the pair with the highest work of separation less the cost of its two cuts, which is the potential's less what the bare slabs gain in DFT.", "check_against_measurements": {"summary": "The works were compared with published values for 30 pairs. The 6 pairs of solid elements, whose values rest on estimated surface energies, were 0.27 J/m² off (root mean square), but the 24 of a metal on a carbide, nitride or boride, mostly measured as liquid drops and then raised by 28% (the median by which the solid metals' calculated surface energies exceed their liquids' measured surface tensions), were 1.3 J/m² too high on average, and their differences hardly beat predicting none (1.15 against 1.26 J/m²). The work functions of 41 faces, nearly all of elements, were 0.31 eV off, and 0.11 eV too low on average. Works between other compounds, and the distance, are unchecked. About a fifth of the library was added after this comparison: most of its magnets, ordered alloys and semimetals, every crystal of over 24 atoms, and those with Pr, Nd or a noble gas.", "properties": {"work of separation": {"bar": "missed, with an error in a change of 1.18 J/m², against a bar of 0.45 and 1.44 for predicting no change", "least_change_taken_as_resolved": "1.45 J/m²"}, "contact potential": {"bar": "missed, with an error in a change of 0.41 eV, against a bar of 0.30 and 0.82 for predicting no change", "least_change_taken_as_resolved": "0.45 eV"}}}, "warnings": ["Nothing tests how far the two crystals would react in time, or whether this interface could be grown. Other faces, endings or oxygen contents can give very different values."], "substrate": {"formula": "YGe3", "space_group": "Cmcm", "lattice_lengths_A": [3.998, 21.045, 3.886], "face": "(001)", "cells_in_the_ending": 1, "outer_planes_before_relaxing": "YGe₃, YGe₃ at 1.9 Å", "on_the_relaxed_bare_face": "each element's outermost atom lies at a depth of 0.0 Å for Ge and 0.1 Å for Y", "bare_work_function_eV": 4.1}, "film": {"formula": "NbN", "space_group": "P-6m2", "lattice_lengths_A": [2.948, 2.948, 2.873], "face": "(10-10)", "cells_in_the_ending": 1, "outer_planes_before_relaxing": "N, Nb at 0.9 Å, N at 2.6 Å", "on_the_relaxed_bare_face": "each element's outermost atom lies at a depth of 0.0 Å for N and 0.6 Å for Nb", "note": "The lattice lengths are the unstrained crystal's, and the bare levels the strained film's.", "bare_work_function_eV": 5.65}, "fit": "5 cells of NbN(10-10) on 1 of YGe₃(001), with [1-213] along [100], in 42.1 Å² and 74 atoms; the film is strained by +2.6% and −3.1% in the plane and +0.3% along its normal", "values": {"work_of_separation_J_per_m2": 1.3, "shortest_distance_across_A": 2.02, "contact_potential_eV": 1.55}, "standard_errors": {}, "definitions": {"work_of_separation_J_per_m2": "The energy to part the interface into two relaxed slabs, with the film still strained.", "shortest_distance_across_A": "The shortest distance between an atom of the substrate and one of the film.", "contact_potential_eV": "The film's work function less the substrate's, on the bare faces that join."}, "search": ["the learned potential PET-MAD, with D3's dispersion, relaxed 32 placings, and has a work of separation of 1.66 J/m² for this one", "YGe₃ ends, before relaxing and in one cell of its face, in YGe₃, YGe₃ at 1.9 Å", "NbN ends, before relaxing and in one cell of its face, in N, Nb at 0.9 Å, N at 2.6 Å"], "other_endings": [], "bonding": "shortest distance across 2.02 Å (N–Ge, the film's atom first); contacts within 1.17 times their covalent radii and 0.7 Å of both atoms' shortest: N–Ge 7.1 per nm² at 2.02–2.03 Å, N–Y 2.4 per nm² at 2.27 Å", "structure": {"cell_A": [[3.998, 0.0, 0.0], [1.999, 10.523, 0.0], [0.0, 0.0, 36.0]], "symbols": "Y Ge Ge Ge Y Ge Ge Ge Y Ge Ge Ge Y Ge Ge Ge Y Ge Ge Ge Y Ge Ge Ge Nb N Nb N Nb N Nb N Nb N Nb N Nb N Nb N Nb N Nb N Nb N Nb N Nb N Nb N Nb N Nb N Nb N Nb N Nb N Nb N Nb N Nb N Nb N Nb N Nb N", "substrate_atoms": 24, "positions_from_the_learned_potential_A": [[2.0, 8.86, 6.75], [2.0, 0.54, 6.57], [4.01, 6.67, 6.85], [4.0, 4.26, 7.0], [4.0, 1.76, 8.58], [4.0, 9.81, 8.7], [2.0, 4.0, 8.74], [2.01, 6.47, 8.58], [2.0, 8.76, 10.65], [2.0, 0.79, 10.66], [4.0, 6.52, 10.81], [4.01, 4.05, 10.71], [3.94, 1.76, 12.58], [3.98, 9.69, 12.62], [1.93, 4.01, 12.65], [2.13, 6.48, 12.61], [1.99, 8.77, 14.64], [1.87, 0.75, 14.51], [3.98, 6.56, 14.5], [4.13, 4.1, 14.53], [3.81, 1.75, 16.33], [4.05, 9.76, 16.67], [1.87, 3.98, 16.5], [2.35, 6.4, 16.56], [5.28, 10.45, 29.43], [3.28, 2.03, 28.56], [2.28, 0.97, 26.89], [2.28, 3.08, 26.02], [5.28, 10.44, 24.32], [3.29, 2.02, 23.45], [2.3, 0.97, 21.76], [2.3, 3.09, 20.9], [1.32, 2.01, 19.23], [3.33, 2.0, 18.52], [1.29, 2.03, 29.43], [1.28, 4.13, 28.56], [4.28, 3.08, 26.89], [4.28, 5.18, 26.02], [1.28, 2.02, 24.32], [1.29, 4.13, 23.45], [4.29, 3.08, 21.75], [4.28, 5.18, 20.87], [3.29, 4.11, 19.16], [1.28, 4.11, 18.43], [1.29, 6.24, 29.43], [5.28, 8.34, 28.56], [4.28, 7.29, 26.89], [4.28, 9.39, 26.02], [1.28, 6.23, 24.32], [5.29, 8.33, 23.45], [4.28, 7.28, 21.75], [4.28, 9.39, 20.91], [3.27, 8.34, 19.18], [5.26, 8.34, 18.51], [3.28, 4.14, 29.43], [3.28, 6.23, 28.56], [2.28, 5.18, 26.89], [2.28, 7.29, 26.02], [3.28, 4.13, 24.32], [3.29, 6.23, 23.45], [2.29, 5.18, 21.74], [2.28, 7.28, 20.89], [1.26, 6.26, 19.15], [3.26, 6.25, 18.38], [3.28, 8.35, 29.43], [3.28, 10.44, 28.56], [2.28, 9.39, 26.89], [0.28, 0.97, 26.02], [3.28, 8.34, 24.32], [3.29, 10.44, 23.45], [2.28, 9.38, 21.76], [0.3, 0.96, 20.91], [5.29, 10.42, 19.19], [3.3, 10.45, 18.39]], "relaxed_positions_A": [[2.0, 8.86, 6.75], [2.0, 0.54, 6.57], [4.01, 6.67, 6.85], [4.0, 4.26, 7.0], [4.0, 1.76, 8.58], [4.0, 9.81, 8.7], [2.0, 4.0, 8.74], [2.01, 6.47, 8.58], [2.0, 8.76, 10.65], [2.0, 0.79, 10.66], [4.0, 6.52, 10.81], [4.01, 4.05, 10.71], [3.94, 1.78, 12.58], [3.96, 9.7, 12.62], [1.94, 4.02, 12.68], [2.11, 6.49, 12.61], [2.01, 8.74, 14.65], [1.84, 0.76, 14.5], [3.98, 6.56, 14.52], [4.1, 4.1, 14.55], [3.79, 1.74, 16.32], [4.05, 9.73, 16.67], [1.82, 3.93, 16.52], [2.41, 6.37, 16.57], [5.29, 10.45, 29.43], [3.29, 2.03, 28.57], [2.29, 0.97, 26.89], [2.29, 3.08, 26.02], [5.29, 10.44, 24.32], [3.3, 2.02, 23.46], [2.3, 0.97, 21.76], [2.3, 3.08, 20.9], [1.33, 2.02, 19.22], [3.34, 2.0, 18.52], [1.3, 2.03, 29.43], [1.29, 4.13, 28.57], [4.29, 3.08, 26.89], [4.29, 5.18, 26.02], [1.3, 2.02, 24.32], [1.3, 4.13, 23.46], [4.3, 3.08, 21.75], [4.29, 5.18, 20.87], [3.3, 4.12, 19.17], [1.29, 4.11, 18.46], [1.3, 6.24, 29.43], [5.29, 8.34, 28.57], [4.29, 7.29, 26.89], [4.29, 9.39, 26.02], [1.3, 6.23, 24.32], [5.3, 8.34, 23.46], [4.29, 7.28, 21.76], [4.29, 9.39, 20.91], [3.28, 8.34, 19.19], [5.27, 8.34, 18.56], [3.29, 4.14, 29.43], [3.29, 6.24, 28.57], [2.29, 5.18, 26.89], [2.29, 7.29, 26.02], [3.29, 4.13, 24.32], [3.3, 6.23, 23.46], [2.29, 5.18, 21.74], [2.29, 7.28, 20.9], [1.27, 6.27, 19.16], [3.26, 6.25, 18.41], [3.29, 8.35, 29.43], [3.29, 10.44, 28.57], [2.29, 9.39, 26.89], [0.29, 0.97, 26.02], [3.29, 8.34, 24.32], [3.3, 10.44, 23.46], [2.29, 9.39, 21.76], [0.31, 0.97, 20.9], [5.31, 10.42, 19.2], [3.31, 10.44, 18.41]], "largest_force_eV_per_A": 0.018}, "run_times": ["structure search with the learned potential PET-MAD and D3 (74 atoms): 138 s on 16 vCPUs (AMD EPYC).", "r²SCAN+rVV10 relaxation of a slab in our DFT code, 3 runs (24 to 74 atoms): 50 to 105 s each on 16 vCPUs (AMD EPYC, Intel Xeon).", "r²SCAN+rVV10 single point of a slab in our DFT code, 3 runs (24 to 74 atoms): 20 to 155 s each on 16 vCPUs (AMD EPYC)."]}